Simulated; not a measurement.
{"formula": "La2ZnRhO6", "space_group": "P2_1/c", "property": "lattice thermal conductivity", "of": {"temperature_K": 300}, "method": {"name": "the phonons' Boltzmann equation with three-phonon, four-phonon and isotope scattering but none by electrons or spins, and wave-like tunnelling between branches, on forces from r²SCAN", "program": "The DFT code, phono3py 4.13 and FourPhonon 1.3, with our own scripts for the force constants", "known_error": "Our test against measurement left out runs that failed such a check."}, "notes": ["The supercells' electrons are smeared by 0.2 eV, which weakens any anomaly that comes from the Fermi surface.", "Wavevectors q are in the reciprocal axes of the conventional cell.", "The remaining notes are on the crystal's structure and ground state.", "r²SCAN can choose the wrong magnetic order, or give one to a crystal that really has none."], "caution": "Some of these results are doubtful; see the notes after them.", "values": {"conductivity_W_per_m_K": null}, "structure": {"cell": {"a": 5.586, "b": 5.672, "c": 9.612, "beta": 125.11}, "sites": [["La", "4e", 0.2369, 0.0471, 0.7486], ["Zn", "2a", 0, 0, 0], ["Rh", "2d", 0.5, 0, 0.5], ["O", "4e", 0.1604, 0.2066, 0.4527], ["O", "4e", 0.2572, 0.7153, 0.4559], ["O", "4e", 0.3394, 0.0186, 0.2549]], "relaxed_in": "r²SCAN", "starting_structure": "a measured one from the Crystallography Open Database"}, "ground_state": {"method": "r²SCAN", "program": "dft", "energy_above_hull_meV_per_atom": 0, "magnetic_order": "ferromagnetic", "kind_of_order_is_decided_in_this_method": false}, "notes_on_the_results": {"notes": ["The conductivity isn't settled, since the fitted force constants miss the cubic forces by 26.3%, where the limit is 25%. That is a failure of the fit, which in a magnet or a metal can come of the electrons changing their state as the atoms move.", "The solution itself came to 3.41 W/(m K), as a mean over directions. That and the figures below may be far off, and count as no values. The force constants were fitted to the forces in 70 randomly displaced supercells, without the long-range forces of Born charges, which need a gap.", "By direction, the solution came to 3.52 W/(m K) along a, 2.83 along b and 3.67 along c, and its principal values are 2.83, 3.50 and 3.91. The lowest lies along b.", "The forces are those of the ferromagnetic state that was calculated, at 0 K. Heat that the spins carry is left out, and so is their scattering of phonons. That scattering would lower the lattice's part, above all where the spins are disordered. In r²SCAN the crystal has no gap, or one of under 0.1 eV. Heat that electrons carry, which is most of a good metal's, is left out, and so is their scattering of phonons. In our test, InAs, InSb and black phosphorus, whose calculated gaps are under 0.1 eV, came within 13% of their measured conductivities. Cu, TiC and θ-TaN came within 15% of the lattice's part in published calculations that have that scattering, but W was 4 times as high. Al was about 2 to 3.5 times as high as published even without it. TiN, HfN, TaC and NbC, which were checked for their high values, were 4 to 9 times as high as published lattice parts.", "The heat capacity is 2.77 MJ/(m³ K). In displacements as large as classical thermal motion's, the cubic forces are 17% of the harmonic ones. The strongest bonds set that figure, which says little of a loosely held atom. Over all the modes, most of which carry little heat, the phonons' widths are on average 3.1% of their frequencies. Four-phonon collisions make 6% of the scattering of those that carry the heat.", "Half of the heat is carried by phonons below 51 cm⁻¹, and nine tenths below 162, in a spectrum that reaches 644. Half is carried by free paths of over 30 nm, in modes that hold 0.53% of the heat capacity. Half is carried by phonons that are faster than 2.6 km/s, and half by those that live longer than 10 ps. These medians follow whichever modes still carry the heat, so more scattering can raise them.", "By frequency, in steps of 50 cm⁻¹ from zero, the shares of the heat are 49, 33, 6, 6, 1 and 1%, with 4% above 300. By branch, counted from the lowest at each wavevector, the first 6 carry 22, 26, 26, 3, 3 and 1%, and the other 54 together 19%.", "These are the 8 modes with the largest shares of the heat on this mesh of 315 wavevectors, each with its number of equivalent wavevectors, its frequency, speed and lifetime, and their joint share: branch 3 at q = (1/9, 0, −1/5), ×2, 44 cm⁻¹, 5.5 km/s, 29 ps, 5.0%; branch 3 at q = (1/9, 0, 0), ×2, 46 cm⁻¹, 5.4 km/s, 28 ps, 5.0%; branch 3 at q = (0, 0, 1/5), ×2, 49 cm⁻¹, 5.5 km/s, 16 ps, 3.0%; branch 1 at q = (0, 0, 1/5), ×2, 25 cm⁻¹, 2.9 km/s, 50 ps, 2.7%; branch 3 at q = (1/9, 1/7, 0), ×4, 63 cm⁻¹, 4.7 km/s, 10 ps, 2.6%; branch 3 at q = (0, 1/7, 1/5), ×4, 66 cm⁻¹, 4.7 km/s, 11 ps, 2.6%; branch 3 at q = (1/9, 1/7, −1/5), ×4, 62 cm⁻¹, 4.9 km/s, 9.8 ps, 2.5%; branch 2 at q = (0, 1/7, 0), ×2, 27 cm⁻¹, 3.1 km/s, 33 ps, 2.3%. The modes nearest Γ also stand for the longer waves that the mesh misses, so their shares, and those of the lowest frequencies, depend on the mesh.", "It would be 5% higher without four-phonon scattering, the same with one isotope of each element, and the same by relaxation times. Tunnelling between modes gives 12% of it, or 0.40 W/(m K), which is left out of the shares of the heat above. Our own correction for the longest sound waves, which phono3py's mesh samples poorly, gives 16% of the conductivity. In grains of 100 nm, whose walls scatter every phonon, it is 2.51 W/(m K), or 74% as much. Of the heat in those grains, tunnelling aside, half is carried below 62 cm⁻¹ and nine tenths below 184, and the lowest three branches carry 65%. With the bulk crystal's tunnelling, the conductivity within such a grain is 2.52 W/(m K) along a, 2.21 along b and 2.67 along c. Tunnelling isn't calculated again for the mean values without four-phonon scattering, with one isotope of each element and in grains, but is held at 0.40 W/(m K).", "By the fitted force constants, the lowest optical mode at Γ is 77 cm⁻¹, with 85% of its kinetic energy on La; and the lowest mode of the waves that double the cell, at q = (0, 0, 1/2), is 58 cm⁻¹, with 62% of its kinetic energy on La, 14% on O, 13% on Rh and 11% on Zn.", "A separate calculation of its harmonic spectrum, by frozen waves, found no imaginary mode at its own wavevectors.", "The remaining notes are on the crystal's structure and ground state.", "The magnetic order is undecided, since the lowest states are too close to rank with confidence.", "The gap depends on the order: in r²SCAN and on the same k-points, another state, with opposed spins and no net moment, has a gap of 0.30 eV.", "Without a U, the gap in r²SCAN of a compound with moments on an open d shell can be several times too narrow.", "The ground state leaves out spin–orbit coupling, which is strong on Rh, and can change or remove the moments, and with them the order and any gap."]}, "run_times": {"this_property": ["Drawing of randomly displaced supercells: 2 s on 4 vCPUs (AMD EPYC).", "r²SCAN single point, 74 runs (spin-polarised): from 65 s (60 atoms, 3×3×3 k-mesh) to 5.4 min (100 atoms, 36 k-points) on 16 vCPUs (AMD EPYC), summing to 3.3 h.", "phono3py and FourPhonon, phonon Boltzmann transport with three-phonon scattering and randomly sampled four-phonon processes, after a fit of force constants to given forces (20 atoms, 315 three-phonon q-points): 4.9 min on 16 vCPUs (AMD EPYC).", "Together these used 55 vCPU-hours."]}}